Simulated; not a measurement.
{"formula": "C19H17NO3", "space_group": "P-1", "property": "relaxed structure and formation energy", "method": {"name": "r²SCAN+rVV10", "program": "dft", "known_error": "On molecular and organic crystals with hydrogen in our tests, none with a Hubbard U, it put 14 formation energies 0.1 eV per atom below their measured enthalpies, and made volumes 5% too small, on average. Its competing phases and elements may have used any of our builds. Put on one zero, their energies agreed within 0.13 meV per atom in nine of ten, but about one magnetic run in fifty ended in another state."}, "notes": ["The hull is built from a list of measured and predicted phases of these elements, in the same method. Most of those were relaxed by a learned potential and then loosely by DFT, which in a few left the potential's cell as it was.", "The formation energy leaves out zero-point energy, which matters with so much hydrogen, and in our tests those of compounds rich in N–H bonds lay 0.06 to 0.19 eV per atom below their measured enthalpies.", "The cohesive energy is relative to free atoms, and not to free molecules.", "An organic compound can lie far above the hull and still keep, since its bonds change only over high barriers.", "The groups are judged by their atoms' distances, and leave out bonds to metals.", "A label such as C1 counts that element's sites, in the structure's order.", "The formation energy is relative to graphite, H₂ molecules, O₂ molecules and N₂ molecules.", "Our list of phases has no other structure of this formula, so none was compared.", "In a crystal of molecules, the gap in r²SCAN+rVV10 was typically 35 to 45% narrower than by G₀W₀ in our tests."], "values": {"formation_energy_eV_per_atom": -0.179, "energy_above_hull_meV_per_atom": 164, "cohesive_energy_eV_per_atom": 5.17, "band_gap_eV": 2.19, "gap_is_direct": false, "least_direct_gap_eV": 2.21, "density_g_per_cm3": 1.4, "volume_Å3_per_atom": 9.13, "magnetic_order": "none", "covalent_groups_of_non_metals_per_formula_unit": {"C19H17NO3": 1}, "dimensions_of_bonding": 0, "is_polar": false, "nearest_neighbours_Å": {"H–N": 1.02, "C–H": 1.08, "C–O": 1.22, "C–C": 1.36}, "neighbours": {"C1, C7, C9, C10, C11, C12, C15, C16 and C18": "1 H at 1.08 to 1.09 Å and 2 C at 1.36 to 1.42 Å (C–C–C 120 to 121°)", "C2, C3, C4, C8 and C14": "3 C at 1.39 to 1.50 Å", "C5": "1 O at 1.23 Å, 1 N at 1.35 Å and 1 C at 1.50 Å", "C6": "2 H at 1.09 Å (108° apart), 1 N at 1.44 Å and 1 C at 1.52 Å (N–C–C 112°)", "C13": "2 O at 1.22 and 1.32 Å (124° apart) and 1 C at 1.52 Å", "C17": "3 H at 1.09 Å and 1 C at 1.50 Å", "C19": "2 H at 1.09 Å (109° apart), 1 O at 1.46 Å and 1 C at 1.50 Å (O–C–C 107°)", "H1, H2, H4, H5, H6, H7, H8, H9, H10, H11, H12, H13, H14, H15, H16 and H17": "1 C at 1.08 to 1.09 Å", "H3": "1 N at 1.02 Å, facing 1 O at 1.85 Å (N–H···O 173°)", "O1 and O2": "1 C at 1.22 to 1.23 Å", "O3": "2 C at 1.32 and 1.46 Å (116° apart)", "N": "1 H at 1.02 Å and 2 C at 1.35 and 1.44 Å (C–N–C 120°)"}, "lowest_mixture_of_other_formulas": [{"formula": "C", "share_of_atoms": 0.425}, {"formula": "CH4", "space_group": "I-43m", "share_of_atoms": 0.25, "formation_energy_eV_per_atom": -0.258, "structure_is_from": "the Materials Project"}, {"formula": "NH3·H2O", "space_group": "Pbca", "share_of_atoms": 0.175, "formation_energy_eV_per_atom": -0.675}, {"formula": "H2O", "space_group": "R-3", "share_of_atoms": 0.15, "formation_energy_eV_per_atom": -1.067, "structure_is_from": "the Materials Project"}], "energy_above_that_mixture_meV_per_atom": 164}, "measured": ["Measured at 296 K: a = 8.945 Å, b = 9.243 Å, c = 10.479 Å, α = 111.86°, β = 93.63° and γ = 103.67° (Kakimoto et al., RSC Advances, 2023; COD 7246120). The relaxed volume is 5.2% smaller. In the measured cell, the relaxed fractional coordinates put every atom but H within 0.22 Å of its measured place, and every H within 0.40 Å. A measured place of H is often rough, above all where it was found with X-rays, which hardly see H and put it too near the atom that it is bonded to.", "Measured: volume 9.63 Å³/atom (296 K, diffraction)."], "structure": {"cell": {"a": 8.971, "b": 8.583, "c": 10.387, "alpha": 109.26, "beta": 92.33, "gamma": 102.87}, "sites": [["C", "2i", 0.0192, 0.2368, 0.0695], ["C", "2i", 0.0252, 0.6874, 0.2635], ["C", "2i", 0.0372, 0.2712, 0.8437], ["C", "2i", 0.0463, 0.7259, 0.0403], ["C", "2i", 0.0685, 0.3181, 0.6211], ["C", "2i", 0.1081, 0.1726, 0.3886], ["C", "2i", 0.1571, 0.1942, 0.0644], ["C", "2i", 0.1684, 0.6467, 0.2605], ["C", "2i", 0.1796, 0.2237, 0.8413], ["C", "2i", 0.1885, 0.6855, 0.0378], ["C", "2i", 0.2339, 0.6008, 0.3654], ["C", "2i", 0.2366, 0.186, 0.9484], ["C", "2i", 0.25, 0.1153, 0.4193], ["C", "2i", 0.2519, 0.6472, 0.1449], ["C", "2i", 0.3728, 0.5597, 0.3572], ["C", "2i", 0.397, 0.6064, 0.1422], ["C", "2i", 0.3937, 0.8482, 0.7305], ["C", "2i", 0.4568, 0.5637, 0.2453], ["C", "2i", 0.4924, 0.0804, 0.3505], ["H", "2i", 0.0405, 0.0753, 0.2954], ["H", "2i", 0.0443, 0.7568, 0.8428], ["H", "2i", 0.0837, 0.899, 0.51], ["H", "2i", 0.1458, 0.2909, 0.3677], ["H", "2i", 0.1729, 0.598, 0.4531], ["H", "2i", 0.2081, 0.1662, 0.1477], ["H", "2i", 0.2427, 0.2175, 0.7536], ["H", "2i", 0.2497, 0.6804, 0.9488], ["H", "2i", 0.29, 0.8936, 0.7247], ["H", "2i", 0.3452, 0.1501, 0.9454], ["H", "2i", 0.3606, 0.7092, 0.6898], ["H", "2i", 0.4191, 0.5236, 0.4381], ["H", "2i", 0.4406, 0.8905, 0.8387], ["H", "2i", 0.4319, 0.4664, 0.7569], ["H", "2i", 0.4591, 0.6095, 0.0553], ["H", "2i", 0.4579, 0.9413, 0.3117], ["H", "2i", 0.4642, 0.8761, 0.541], ["O", "2i", 0.1897, 0.4275, 0.6377], ["O", "2i", 0.2645, 0.0508, 0.5056], ["O", "2i", 0.3547, 0.1412, 0.3374], ["N", "2i", 0.0143, 0.1929, 0.4989]], "relaxed_in": "r²SCAN+rVV10", "before_relaxation": {"source": "a measured one from the Crystallography Open Database", "space_group": "P-1", "cell": {"a": 8.945, "b": 9.243, "c": 10.479, "alpha": 111.86, "beta": 93.63, "gamma": 103.67}, "sites": [["C", "2i", 0.0069, 0.2361, 0.0508], ["C", "2i", 0.0265, 0.6786, 0.2707], ["C", "2i", 0.0317, 0.2783, 0.8332], ["C", "2i", 0.0545, 0.7217, 0.0555], ["C", "2i", 0.0662, 0.3215, 0.614], ["C", "2i", 0.1036, 0.1645, 0.3813], ["C", "2i", 0.1431, 0.1953, 0.0475], ["C", "2i", 0.1667, 0.6352, 0.2688], ["C", "2i", 0.1748, 0.2336, 0.8334], ["C", "2i", 0.195, 0.6804, 0.0547], ["C", "2i", 0.2263, 0.5864, 0.3706], ["C", "2i", 0.2277, 0.1942, 0.9367], ["C", "2i", 0.2454, 0.1111, 0.4099], ["C", "2i", 0.2533, 0.6378, 0.1578], ["C", "2i", 0.3629, 0.5458, 0.3652], ["C", "2i", 0.3976, 0.5968, 0.1584], ["C", "2i", 0.4036, 0.8563, 0.7429], ["C", "2i", 0.451, 0.5528, 0.2588], ["C", "2i", 0.4877, 0.0804, 0.3399], ["H", "2i", 0.0377, 0.0829, 0.2956], ["H", "2i", 0.0475, 0.7634, 0.8764], ["H", "2i", 0.0727, 0.8821, 0.5159], ["H", "2i", 0.1374, 0.2652, 0.3683], ["H", "2i", 0.1709, 0.5822, 0.4419], ["H", "2i", 0.1811, 0.1681, 0.1175], ["H", "2i", 0.2319, 0.2317, 0.7619], ["H", "2i", 0.2513, 0.6815, 0.9833], ["H", "2i", 0.3077, 0.8839, 0.7339], ["H", "2i", 0.3209, 0.1659, 0.9352], ["H", "2i", 0.3824, 0.7404, 0.7085], ["H", "2i", 0.3991, 0.513, 0.4322], ["H", "2i", 0.4512, 0.9041, 0.8394], ["H", "2i", 0.4544, 0.4728, 0.7424], ["H", "2i", 0.456, 0.6003, 0.0888], ["H", "2i", 0.4601, 0.9628, 0.3026], ["H", "2i", 0.4633, 0.8772, 0.5633], ["O", "2i", 0.1817, 0.4321, 0.6293], ["O", "2i", 0.2619, 0.0515, 0.4931], ["O", "2i", 0.3484, 0.1353, 0.3286], ["N", "2i", 0.014, 0.1886, 0.4939]]}}, "notes_on_the_results": {"notes": ["DFT reaches this structure both by itself and after a learned potential has taken the relaxation's first steps. No distortion of lower symmetry was looked for, except any that an order of spins or orbitals brings, so the crystal may be unstable against one.", "Its volume ends 5% smaller and its cell's b ends 7% shorter than in the measured structure from which it began. The calculation leaves out thermal and zero-point expansion.", "The strongest bonds, judged by their lengths, form separate C₁₉H₁₇O₃N groups, and the shortest contact between those is H–O at 1.85 Å. Between atoms other than H it is O–N at 2.87 Å.", "No moments survive from a start with parallel spins.", "The band gap is indirect, from the zone-boundary point k = (0.5, −0.5, 0) to the zone-boundary point k = (0, 0.5, −0.5). The least direct gap lies at the zone-boundary point k = (0.5, −0.5, 0). Here k is in the reciprocal axes of the conventional cell."]}, "run_times": {"relaxation_and_ground_state": ["The learned potential PET-MAD, first guess at the structure, which DFT may not use (80 atoms): 48 s on 4 vCPUs (Intel Xeon).", "r²SCAN+rVV10 single point, 2 runs (80 atoms, 12 k-points, spin-polarised): 17 to 20 s each on 16 vCPUs (AMD EPYC).", "r²SCAN+rVV10 relaxation, 5 runs (80 atoms): from 9 s (18 k-points, 2 steps) to 52 s (72 k-points, 2 steps) on 16 vCPUs, summing to 2.7 min.", "r²SCAN+rVV10 single point with band energies, 2 runs (80 atoms, 18 k-points): 23 s (bands at 70 k-points) and 27 s (bands at 45 k-points) on 16 vCPUs.", "Together these used 70 vCPU-minutes."]}}